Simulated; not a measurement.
{"formula": "RbTmS2", "space_group": "R-3m", "property": "surface energy and band edges", "of": {"face": "(1 0 -1 4)", "termination": "S, with RbTm at 0.23 Å beneath it as cut"}, "method": {"name": "r²SCAN+rVV10 on a slab, with HSE06 for the band edges that are marked so", "program": "our DFT code", "known_error": "In our tests on ten faces, ionisation energies were on average 0.4 eV off in HSE06 and 0.8 in r²SCAN, and up to 1.1 and 1.7 too low (MgO), and seven faces' affinities 0.3 and 0.4 eV off on average, and up to 0.9 and 1.2; the surface energy is untested."}, "notes": ["The cut breaks 5.7 Rb–S (3.28 Å) and 5.7 Tm–S (2.72 Å) bonds per nm², for the two new faces together.", "The band edges leave out the 4f levels of Tm, which may really lie in the gap and set the ionisation energy or the affinity.", "The slab is bare and stoichiometric. A learned potential (PET-OMat) chose its cut and starting positions, from which r²SCAN+rVV10 relaxed it, with its middle held. A reconstruction may have been missed.", "The remaining notes are on the crystal's structure and ground state.", "Tm is calculated as trivalent, with its 4f electrons held in the core, so their moment and levels are left out. Its PAW file is pslibrary's, regenerated with an added f projector that was set by agreement with VASP.", "Tm's empty 4f level may really lie below the conduction band, and narrow the gap.", "The gap in r²SCAN+rVV10 is usually too narrow, unless a real 4f level lies inside it."], "structure": {"cell": {"a": 3.978, "c": 22.794}, "sites": [["Rb", "3a", 0, 0, 0], ["Tm", "3b", 0, 0, 0.5], ["S", "6c", 0, 0, 0.2304]], "relaxed_in": "r²SCAN+rVV10", "starting_structure": "a measured one from the Crystallography Open Database", "slab": {"atoms": 28, "thickness_A": 20.6, "surface_cell": {"a": 3.98, "b": 8.88, "gamma": 90.0}}}, "values": {"surface_energy_J_per_m2": 0.53, "ionisation_energy_eV": 4.85, "electron_affinity_eV": 2.21, "ionisation_energy_hse06_eV": 5.17, "electron_affinity_hse06_eV": 1.93, "gap_at_face_eV": 2.65, "tensile_surface_stress_averaged_over_directions_N_per_m": 0.6, "outer_atoms_move_out_from_slab_middle_A": {"S": 0.0}}, "ground_state": {"method": "r²SCAN+rVV10", "program": "our DFT code", "energy_above_hull_meV_per_atom": 0, "magnetic_order_without_4f_moments": "none"}, "run_times": {"this_property": ["The learned potential PET-OMat, first guess at the structure, which DFT may not use (4 atoms): 9 s on 4 vCPUs (AMD EPYC).", "The learned potential PET-OMat, screening and relaxations of candidate slabs, 3 runs (at most 128 atoms): from 21 s (1 face) to 2.1 min (13 faces) on 16 vCPUs (AMD EPYC), summing to 3.2 min.", "Our DFT code, r²SCAN+rVV10 relaxation in a fixed cell, 6 runs (cell with vacuum): from 11 s (20 atoms, 10 k-points, 4 steps) to 38 s (56 atoms, 9 k-points, 4 steps) on 16 vCPUs, summing to 2.1 min.", "Our DFT code, r²SCAN+rVV10 single point, 6 runs (cell with vacuum): from 6 s (20 atoms, 18 k-points) to 23 s (56 atoms, 9 k-points) on 16 vCPUs (AMD EPYC), summing to 78 s.", "Our DFT code, r²SCAN+rVV10 single point, 6 runs: from 12 s (4 atoms, 162 k-points) to 37 s (20 atoms, 8 k-points, cell with vacuum) on 4 vCPUs (Intel Xeon), summing to 2.4 min.", "Our DFT code, r²SCAN+rVV10 single point with band energies, 3 runs (cell with vacuum): from 16 s (24 atoms, 18 k-points, bands at 26 k-points) to 45 s (56 atoms, 9 k-points, bands at 20 k-points) on 16 vCPUs (AMD EPYC), summing to 85 s.", "Our DFT code, r²SCAN+rVV10 single point with band energies, 2 runs (4 atoms, bands at 1 k-point): 7 s (100 k-points) and 7 s (81 k-points) on 4 vCPUs (Intel Xeon).", "Our DFT code, HSE06 single point with band energies (4 atoms, 100 k-points, bands at 2 k-points): 89 s on 16 vCPUs (AMD EPYC).", "Our DFT code, HSE06 single point, 3 runs (cell with vacuum): from 1.8 min (16 atoms, 8 k-points) to 25 min (40 atoms, 4 k-points) on 16 vCPUs, summing to 30 min.", "Together these used 11 vCPU-hours.", "These runs were for 3 cuts of its faces together."]}}